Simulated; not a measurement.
{"formula": "SrSe2F10", "space_group": "C2/c", "property": "surface energy and band edges", "of": {"face": "(4 0 -1)", "termination": "half a plane of F, with SeF at 0.62 Å, F at 1.18 Å, F at 1.60 Å, half a plane of F at 1.75 Å, Sr at 1.88 Å, 2 F at 2.05 Å, F at 2.17 Å, F at 2.58 Å, SeF at 2.70 Å, SeF at 3.15 Å, F at 3.26 Å, F at 3.68 Å, 2 F at 3.80 Å and Sr at 3.96 Å beneath it as cut"}, "method": {"name": "r²SCAN+rVV10 on a slab, with HSE06 for the band edges that are marked so", "program": "dft", "known_error": "In our tests on ten faces, ionisation energies were on average 0.4 eV off in HSE06 and 0.8 in r²SCAN, and up to 1.1 and 1.7 too low (MgO), and seven faces' affinities 0.3 and 0.4 eV off on average, and up to 0.9 and 1.2; the surface energy is untested."}, "notes": ["The band edges are the crystal's own, and leave out the face's states in the gap.", "Layers, chains or molecules can stay where the learned potential left them, with forces under the limit, so the outer atoms' moves are unsure.", "The cut isn't flat, but goes round some atoms.", "The cut breaks 4.9 Sr–F (2.53 to 2.87 Å) bonds per nm², for the two new faces together.", "The slab is bare and stoichiometric. A learned potential (PET-OMat) chose its cut and starting positions, from which r²SCAN+rVV10 relaxed it, with its middle held. A reconstruction may have been missed.", "The remaining notes are on the crystal's structure and ground state.", "The gap of a halide in r²SCAN+rVV10 is typically 25 to 35% too narrow, by our tests."], "values": {"surface_energy_J_per_m2": 0.25, "ionisation_energy_eV": 8.3, "electron_affinity_eV": 3.05, "ionisation_energy_hse06_eV": 9.0, "electron_affinity_hse06_eV": 2.59, "gap_at_face_eV": 5.14, "filled_surface_states_above_valence_top_eV": 0.1, "tensile_surface_stress_averaged_over_directions_N_per_m": 0.0, "outer_atoms_move_out_from_slab_middle_A": {"F": -0.08}}, "structure": {"cell": {"a": 16.661, "b": 4.523, "c": 9.712, "beta": 112.51}, "sites": [["Sr", "4e", 0, 0.0637, 0.25], ["Se", "8f", 0.1533, 0.4407, 0.5654], ["F", "8f", 0.0574, 0.2486, 0.5477], ["F", "8f", 0.0719, 0.4187, 0.8693], ["F", "8f", 0.1092, 0.2809, 0.1559], ["F", "8f", 0.1661, 0.108, 0.462], ["F", "8f", 0.1996, 0.2537, 0.7385]], "relaxed_in": "r²SCAN+rVV10", "starting_structure": "a guess, made by putting other elements into a known structure and scaling its cell", "slab": {"atoms": 130, "thickness_A": 20.8, "surface_cell": {"a": 4.52, "b": 18.11, "gamma": 82.8}}}, "ground_state": {"method": "r²SCAN+rVV10", "program": "dft", "energy_above_hull_meV_per_atom": 0, "magnetic_order": "none"}, "run_times": {"this_property": ["The learned potential PET-OMat, first guess at the structure, which DFT may not use (26 atoms): 15 s on 4 vCPUs (Intel Xeon).", "The learned potential PET-OMat, screening and relaxations of candidate slabs, 3 runs (at most 128 atoms): from 3.2 min (1 face) to 12 min (12 faces) on 16 vCPUs (AMD EPYC), summing to 20 min.", "r²SCAN+rVV10 relaxation in a fixed cell, 8 runs (cell with vacuum): from 34 s (78 atoms, 8 k-points, 6 steps) to 1.9 min (78 atoms, 4 k-points, 19 steps) on 16 vCPUs (AMD EPYC), summing to 8.2 min.", "r²SCAN+rVV10 single point, 14 runs: from 6 s (26 atoms, 42 k-points) to 57 s (130 atoms, 10 k-points, cell with vacuum) on 16 vCPUs, summing to 5.6 min.", "r²SCAN+rVV10 single point with band energies, 4 runs (cell with vacuum): from 55 s (78 atoms, 15 k-points, bands at 18 k-points) to 2.7 min (130 atoms, 10 k-points, bands at 14 k-points) on 16 vCPUs (AMD EPYC), summing to 8.0 min.", "r²SCAN+rVV10 single point with band energies, 2 runs (26 atoms, bands at 1 k-point): 19 s (16 k-points) and 27 s (30 k-points) on 4 vCPUs (Intel Xeon).", "HSE06 single point with band energies (26 atoms, 16 k-points, bands at 2 k-points): 13 s on 16 vCPUs (AMD EPYC).", "HSE06 single point, 3 runs (cell with vacuum): from 48 s (52 atoms, 6 k-points) to 3.0 min (78 atoms, 4 k-points) on 16 vCPUs (AMD EPYC), summing to 5.9 min.", "Together these used 13 vCPU-hours.", "These runs were for 4 cuts of its faces together."]}}